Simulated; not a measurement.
{"formula": "RbKTe", "space_group": "F-43m", "property": "spin–orbit splittings at the band edges", "method": {"name": "r²SCAN with spin–orbit coupling", "program": "dft", "known_error": "In our tests on 11 semiconductors with no atom heavier than tellurium, r²SCAN's split-off energies were typically 5% under the measured ones (in Carrier and Wei, arXiv:cond-mat/0403409), while its gaps are usually too narrow, and its spin splittings have had only one test against measurement (Sakano et al., arXiv:1205.3005)."}, "notes": ["The bands, and so the gap, were made self-consistent with spin–orbit coupling, with no atom moved.", "The remaining notes are on the crystal's structure and ground state.", "The gap in r²SCAN+rVV10 is typically 20 to 30% too narrow, by our tests.", "With spin–orbit coupling a gap in r²SCAN+rVV10 is usually too narrow, so it needn't be nearer the real one than the gap without."], "values": {"r²SCAN_gap_without_the_coupling_eV": 2.47, "r²SCAN_gap_with_the_coupling_eV": 2.28, "valence_top_at": "X", "conduction_bottom_at": "Γ", "valence_spin_splitting_meV": 0, "valence_spin_splitting_coefficient_α_eV_Å": "under 0.05", "conduction_spin_splitting_meV": 0, "conduction_spin_splitting_coefficient_α_eV_Å": "under 0.05"}, "structure": {"cell": {"a": 8.311}, "sites": [["Rb", "4a", 0, 0, 0], ["K", "4b", 0.5, 0.5, 0.5], ["Te", "4c", 0.25, 0.25, 0.25]], "relaxed_in": "r²SCAN+rVV10", "starting_structure": "a calculated one from the Open Quantum Materials Database"}, "ground_state": {"method": "r²SCAN+rVV10", "program": "dft", "energy_above_hull_meV_per_atom": 36, "magnetic_order": "none"}, "notes_on_the_results": {"notes": ["Without the coupling, the valence edge at X has three levels within 744 meV. With it, the second pair of levels there lies 298 meV lower than the first, and the third 1.05 eV lower. The closest fit to one threefold level has a split-off energy of 579 meV. That doesn't count as a value, since levels so far apart may be unrelated, and fit by chance.", "Without the coupling, the conduction edge isn't a threefold level that lies clear of the other bands, so it gets no split-off energy.", "Spins at the valence edge: the band's two branches lie within 1 meV of each other. Near X they have no splitting that is linear in k, or one with a coefficient under 0.05 eV Å. The fit gives about 0.038, which is too small to be resolved here.", "Spins at the conduction edge: the band's two branches lie within 1 meV of each other. Near Γ they have no splitting that is linear in k, or one with a coefficient under 0.05 eV Å.", "The remaining notes are on the crystal's structure and ground state.", "The crystal lies 36 meV per atom above another structure of this formula, one built by analogy in space group Pnma."]}, "run_times": {"this_property": ["r²SCAN single point, 2 runs (3 atoms): 5 s (4×4×4 k-mesh) and 8 s (7×7×7 k-mesh) on 4 vCPUs (Intel Xeon).", "r²SCAN single point with band energies, 2 runs (3 atoms, 4×4×4 k-mesh): 7 s (bands at 12 k-points) and 10 s (bands at 33 k-points) on 4 vCPUs (Intel Xeon).", "r²SCAN+SOC single point with band energies (3 atoms, 4×4×4 k-mesh, with a search for the band edges over many further k-points): 7 s on 16 vCPUs (Intel Xeon).", "Together these used 3.9 vCPU-minutes."]}}